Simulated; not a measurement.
{"formula": "Ba3CoSn2O9", "space_group": "P-3m1", "property": "refractive index and optical absorption", "method": {"name": "r²SCAN+U by independent particles, moved to HSE06's gap, without excitons, local fields, phonons or spin–orbit coupling", "program": "dft", "known_error": "We have no test on magnets, and in our tests on 54 other crystals with direct gaps over 1.2 eV, it missed the refractive index measured below the gap by 3% on average."}, "notes": ["The onsets share the error of HSE06's gap. In our tests on 44 magnetic insulators of 3d metals, HSE06 missed the measured gap, mostly an edge of absorption, by 0.7 eV on average, and was usually too wide.", "The remaining notes are on the crystal's structure and ground state.", "In our tests on oxides, the gap in r²SCAN with a U missed measured ones by 0.5 eV on average, and was about as often too wide as too narrow.", "r²SCAN+U can choose the wrong magnetic order, or give one to a crystal that really has none."], "caution": "Some of these results are doubtful; see the notes after them.", "values": {"refractive_index_at_long_wavelengths": 2.45, "electronic_permittivity": 5.99, "refractive_index_at_589_nm": 2.79, "refractive_index_at_589_nm_by_polarisation": {"across c": 2.86, "along c": 2.65}, "birefringence_at_long_wavelengths": 0.059, "birefringence_at_589_nm": 0.996, "abbe_number": null, "onset_of_direct_absorption_at_1_per_μm_eV": 1.73, "onset_above_band_gap_eV": 0.15, "onset_of_direct_absorption_at_10_per_μm_eV": 1.85, "direct_absorption_at_589_nm_per_μm": 25, "efficiency_of_an_ideal_solar_cell_0.5_μm_thick_by_direct_absorption_percent": 26.1}, "structure": {"cell": {"a": 5.767, "c": 7.069}, "sites": [["Ba", "1a", 0, 0, 0], ["Ba", "2d", "1/3", "2/3", 0.3385], ["Co", "1b", 0, 0, 0.5], ["Sn", "2d", "1/3", "2/3", 0.8301], ["O", "3e", 0.5, 0, 0], ["O", "6i", 0.1628, 0.8372, 0.6615]], "relaxed_in": "r²SCAN+U (U = 2.3 eV on Co)", "starting_structure": "a calculated one from the Alexandria database"}, "ground_state": {"method": "r²SCAN+U", "program": "dft", "energy_above_hull_meV_per_atom": 93, "magnetic_order": "antiferromagnetic", "kind_of_order_is_decided_in_this_method": false}, "notes_on_the_results": {"notes": ["Every transition is moved up by 0.95 eV, which makes the least direct gap 1.62 eV, as in HSE06. The band gap in HSE06 is 1.58 eV, and without phonons nothing is absorbed between the two.", "The transition across r²SCAN+U's least direct gap is forbidden or nearly so: its Kane energy 2|p|²/m is under 0.01 eV. The first transition at that point whose mean Kane energy is 1 eV or more lies 1.95 eV higher.", "Some polarisation reaches 1 per μm at 1.72 eV, and at 1.81 eV all of them do, a spread of 0.09 eV. By axis, it is first reached at 1.73 eV across c and 1.77 eV along c.", "Up to 9 eV, the mean ε₂, smoothed by 0.1 eV, has peaks of 5.3 at 2.1 eV and 5.1 at 3.2 eV.", "Light of 589 nm lies above the direct gap, so the index there is the real part of a complex one, which we haven't tested and which can change fast with the wavelength. The mean index doesn't rise from 656 nm to 486, where it is 3.24 and 2.36, so it has no Abbe number.", "Sunlight (AM1.5G) offers 26.3 mA/cm² above the band gap of 1.58 eV, of which a film 500 nm thick on a mirror, with no reflection at its front, absorbs 22.2. With only the radiative loss of a perfect absorber with that gap, a film's efficiency would be 26.1%. That is as uncertain as the absorption near the edge.", "The shift exceeds the gap that it corrects, so the strength of the absorption near the edge is uncertain. Where that absorption is strong, the index is uncertain too, even at long wavelengths. In a magnet one shift for all transitions is crude, and those within an ion's own shell, which colour many such crystals, are missing. Its magnetic order, with its orbitals, has less symmetry than the given structure, and so adds to any difference between polarisations. Domains, or warmth, would average that part out.", "The order of its spins splits polarisations that the given structure makes alike, so the spread of the onsets is unsure, and the birefringence may owe something to that order.", "The remaining notes are on the crystal's structure and ground state.", "A non-collinear magnetic order, of which none was calculated, is likely to be lower."]}, "run_times": {"this_property": ["HSE06 single point with band energies (30 atoms, 18 k-points, bands at 10 k-points, spin-polarised): 89 s on 16 vCPUs (AMD EPYC).", "r²SCAN+U single point with independent-particle optics (30 atoms, 96 k-points, 48-point k-mesh for the optics, 257 bands, k·p interpolation between the k-points, spin-polarised): 99 s on 16 vCPUs (AMD EPYC).", "r²SCAN+U single point with independent-particle optics (30 atoms, 96 k-points, 1 k-point for the optics, 79 empty bands, spin-polarised): 92 s on 16 vCPUs (AMD EPYC).", "Together these used 75 vCPU-minutes."]}}